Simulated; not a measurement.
{"formula": "RuCuGa2", "space_group": "P4/mmm", "property": "orbital make-up of the electronic states", "method": {"name": "r²SCAN, with Löwdin's projections of the states", "program": "our DFT code", "known_error": "In our tests on 61 crystals, our DFT code and VASP agreed within 0.05 eV on a centre and 1 point on a share nine times in ten, but another choice of orbitals often changes a share by 10 to 60% of itself, and typically moves a centre by 0.1 eV, or by 0.3 for an early metal's d and 0.7 for a metal's p."}, "notes": ["Our DFT code projects the states on free atoms' orbitals, made orthogonal by Löwdin's method, and our own script averages over energy, so counts and shares are approximate.", "A shell's centre is the mean energy of the middle 80% of its filled states, over all its element's atoms, and its marks are the means around their 10% and 90% points. Its count includes its share of the bonds, so a formally empty shell has one too.", "Energies are from the Fermi level, and states are counted down to −12 eV, or −17 for Ga 4s and Ga 4p. A shell may have gaps between its marks, so its centre is a mean and needn't be a level. Weight in a distant band can pull a mark far out, and the centre too.", "Densities of states are of both spins, and are converged to about 5%, except beside narrow peaks and in dips. Those at the Fermi level are averaged over about 0.1 eV, so beside a steep edge they take in its tail.", "The rest of the states lies in shells that aren't named, such as most elements' outer s, or in no orbital, as between the atoms. Most metals' empty p shells aren't projected on, so their neighbours' counts and shares take in part of that weight."], "structure": {"cell": {"a": 3.11, "c": 5.539}, "sites": [["Ru", "1a", 0, 0, 0], ["Cu", "1b", 0, 0, 0.5], ["Ga", "2h", 0.5, 0.5, 0.248]], "relaxed_in": "r²SCAN", "starting_structure": "a calculated one from the Alexandria database"}, "values": {"filled_shells": {"Ru 4d": {"electrons_per_atom": 7.5, "centre_eV": -2.51, "lower_mark_eV": -5.4, "upper_mark_eV": -0.9}, "Cu 3d": {"electrons_per_atom": 9.7, "centre_eV": -3.64, "lower_mark_eV": -4.8, "upper_mark_eV": -2.4}, "Ga 4s": {"electrons_per_atom": 1.0, "centre_eV": -7.56, "lower_mark_eV": -10.3, "upper_mark_eV": -2.7}, "Ga 4p": {"electrons_per_atom": 2.2, "centre_eV": -4.42, "lower_mark_eV": -8.8, "upper_mark_eV": -1.1}}, "states_at_the_fermi_level_per_eV_per_atom": 0.29, "mean_states_per_eV_per_atom_in_ranges_from_the_fermi_level": {"−1.5 to 0 eV": 0.52, "−0.3 to 0 eV": 0.31, "0 to 0.3 eV": 0.3, "0 to 1.5 eV": 0.37}, "shares_at_the_fermi_level_percent": {"Ga 4p": 32, "Ru 4d": 31, "Ga 4s": 13, "Cu 3d": 12, "the rest": 12}, "states_at_the_fermi_level_per_eV_per_atom_of_its_element": {"Ru 4d": 0.37, "Cu 3d": 0.14, "Ga 4s": 0.078, "Ga 4p": 0.19}}, "ground_state": {"method": "r²SCAN", "program": "our DFT code", "energy_above_hull_meV_per_atom": 102, "magnetic_order": "none"}, "notes_on_the_results": {"notes": ["Within 1.5 eV of the Fermi level the density of states, per eV and atom and averaged over about 0.1 eV, is highest (0.85) at the lower end of that range. Within 1.5 eV of the Fermi level it is lowest (0.20) at +0.65 eV."]}, "run_times": {"this_property": ["Our DFT code, r²SCAN single point with density of states (4 atoms, 847 k-points, 5,292-point k-mesh for the density of states): 16 s on 4 vCPUs (AMD EPYC)."]}}